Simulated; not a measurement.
{"formula": "La4Ag3Au", "space_group": "Pmm2", "property": "Mössbauer parameters", "of": {"nucleus": "197Au"}, "method": {"name": "r²SCAN", "program": "dft", "known_error": "Those of linear gold(I) were 11 to 38% too small, and those of square-planar gold(III) up to 1.9 mm/s off, most of all where the measured one is near zero."}, "notes": ["Spin–orbit coupling is left out, which can move the gradients at and beside Au. In our tests it moved some heavy elements' by next to nothing, and Bi's in Bi₂Se₃ by over half.", "The line was fitted to shifts from −1.47 to +2.45 mm/s, so one outside that range may be further off."], "caution": "The crystal's structure or ground state is in some doubt; see the notes after the results.", "structure": {"cell": {"a": 4.006, "b": 4.901, "c": 11.605}, "sites": [["La", "1a", 0, 0, 0], ["La", "1b", 0, 0.5, 0.2687], ["La", "1c", 0.5, 0, 0.4984], ["La", "1d", 0.5, 0.5, 0.7773], ["Ag", "1a", 0, 0, 0.7147], ["Ag", "1b", 0, 0.5, 0.5591], ["Ag", "1c", 0.5, 0, 0.2162], ["Au", "1d", 0.5, 0.5, 0.0536]], "relaxed_in": "r²SCAN", "starting_structure": "a calculated one from the Alexandria database"}, "values": {"sites": {"Au": {"isomer_shift_mm_per_s": null, "quadrupole_splitting_mm_per_s": 1.92, "Vzz_1e21_V_per_m2": 18.1, "asymmetry": 0.1, "Vzz_axis": "along a"}}}, "ground_state": {"method": "r²SCAN", "program": "dft", "energy_above_hull_meV_per_atom": 9, "magnetic_order": "none"}, "notes_on_the_results": {"notes": ["The parameters are for atoms at rest. Velocities are for the γ ray of 77.3 keV. The splitting has the sign of eQVzz, for the ground level's tabulated quadrupole moment Q of +547 mb (Stone, IAEA, INDC(NDS)-0833, 2021).", "At Au the isomer shift comes out as +6.92 mm/s.", "By Löwdin's projections in the DFT code, Au's d orbitals hold 9.56 electrons, and dxy + dx²−y² − (dxz + dyz)/2 − dz² is −0.02, with z along the axis of Vzz. These counts move charge from anions to cations, so they compare only between sites with like neighbours, and to about 0.03 electron. A positive imbalance makes Vzz more positive, but uneven p orbitals, which aren't counted, often outweigh it.", "The isomer shift is against a source in Pt, from the density at the nucleus by a straight line that is fitted to the measured shifts of 12 sites. It misses those by nearly a fifth of their range, so the shift isn't given as a value.", "The remaining notes are on the crystal's structure and ground state.", "Another structure of this formula, one from OQMD in space group Pm, lies 9 meV per atom below the crystal."]}, "run_times": {"this_property": ["r²SCAN single point with electric field gradients (8 atoms, 1,680 k-points): 43 s on 16 vCPUs (Intel Xeon).", "r²SCAN single point with electric field gradients on a coarser k-mesh as a check (8 atoms, 792 k-points): 2.6 min on 4 vCPUs (Intel Xeon).", "r²SCAN single point (8 atoms, 378 k-points): 1.9 min on 4 vCPUs (Intel Xeon).", "Together these used 30 vCPU-minutes."]}}